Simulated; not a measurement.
{"formula": "Y3In3TiTe8", "space_group": "R-3m", "property": "magnetic moments under pressure", "method": {"name": "r²SCAN+rVV10, from cells of slightly less and more volume with the shape and atoms relaxed, at 0 K", "program": "dft", "known_error": "In our tests of r²SCAN on three strongly magnetic metals, the net moment's fall with pressure was within 12% of the measured one in two of them, but three times too small in YFe₂, and in 29 crystals whose d ln m/d ln V was 1 or more, another meta-GGA found no magnetic order in half, and typically differed by a factor of two in the rest."}, "notes": ["The values leave out spin–orbit coupling.", "The remaining notes are on the crystal's structure and ground state.", "r²SCAN+rVV10 can give a metal moments that are too large, or that the real one lacks, and can choose the wrong order."], "caution": "The crystal's structure or ground state is in some doubt; see the notes after the results.", "structure": {"cell": {"a": 8.545, "c": 23.567}, "sites": [["Y", "9d", 0.5, 0, 0.5], ["In", "9e", 0.5, 0, 0], ["Ti", "3b", 0, 0, 0.5], ["Te", "6c", 0, 0, 0.2431], ["Te", "18h", 0.1556, 0.8444, 0.5722]], "relaxed_in": "r²SCAN+rVV10", "starting_structure": "a calculated one from the Alexandria database"}, "values": {"log_moment_slope_with_log_volume": null, "hydrostatic_bulk_modulus_GPa": 30.4}, "ground_state": {"method": "r²SCAN+rVV10", "program": "dft", "energy_above_hull_meV_per_atom": 60, "magnetic_order": "ferromagnetic", "kind_of_order_is_decided_in_this_method": false}, "notes_on_the_results": {"notes": ["With 2% less and more volume (steps of 0.02 in ln V), and the shape and atoms relaxed, in the same magnetic order, the pressure changes by +0.64 and −0.58 GPa, which is a bulk modulus of 30.4 GPa. Each 1% of volume changes a by 0.30% and c by 0.40%.", "The moments are too weak for a slope, at 0.042 μB per atom. From the squeezed cell to the stretched one, the integral of the spin density's size is 0.045, 0.042 and 0.039 μB per atom.", "The remaining notes are on the crystal's structure and ground state.", "The magnetic order is undecided, since the lowest states are too close to rank with confidence.", "In its magnetic order, a distortion shifts atoms by up to 0.02 Å, which is averaged out in the structure that is given."]}, "run_times": {"this_property": ["r²SCAN+rVV10 relaxation in a fixed cell, 7 runs (30 atoms, 96 k-points, spin-polarised): from 3.6 min (3 steps) to 5.6 min (4 steps) on 16 vCPUs (AMD EPYC), summing to 32 min."]}}